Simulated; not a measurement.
{"material": "amorphous Tb₀.₉Sc₀.₁O₁.₅ on 4H-SiC", "family": "amorphous insulators on GaN and silicon carbide", "design": {"channel": "4H-SiC", "host": "Tb", "guest": "Sc", "share": 0.1, "nitrogen": 0}, "what": "band alignment of amorphous Tb₀.₉Sc₀.₁O₁.₅ on 4H-SiC(0001)", "method": "The line-up is the mean of 10 stacks in r²SCAN, and the insulator's edges are the median of 6 vibrating cells in dielectric-dependent PBE0. All were quenched with the learned potential PET-MAD. The channel's edges are HSE06's, with spin–orbit coupling. The code is our DFT code, but for the channel's lattice and spin–orbit shift and the permittivity, which are VASP's. The interfaces are abrupt, with no interlayer. A stack has a gap if r²SCAN gives it over 0.3 eV at its one k-point. The others are averaged in, and the barriers are unsound if they are the majority. The optical permittivity is from r²SCAN in VASP.", "check_against_measurements": {"summary": "Barriers for holes were compared with 18 photoemission values from three groups, mostly of simple oxides on GaN. A change of insulator within one group's values was 0.63 eV off, against 1.03 eV for predicting no change, but among the metal oxides alone it was hardly better than predicting no change. Barriers for electrons failed the same check (1.6 eV off, no better than no change), and oxynitrides, the interface's own dipole and the other properties are unchecked.", "properties": {"barrier for holes": {"bar": "missed, with an error in a change of 0.63 eV, where 0.5 was allowed and predicting no change gives 1.03", "least_change_taken_as_resolved": "0.65 eV"}}, "failed": {"barrier for electrons": "an error in a change of 1.63 eV, against a bar of 0.50 and 1.60 for predicting no change"}}, "known_limit": "Against 12 measured cases on GaN and SiC, ten of this method's conduction edges were within about 0.8 eV, as often high as low. MgO's was about 3 eV too low, and that of an oxide of Al and Ti 1.5 eV too high. So a change in the barrier for electrons between insulators was no better than predicting none. Where our DFT code holds a lanthanide's 4f shell in the core, it uses pslibrary's PAW files with an added f projector. That projector was set by agreement with VASP, so a repeat in VASP isn't wholly independent.", "caveats": ["The learned potential treated Tb as Y. DFT has Tb with its 4f shell in the core, so the edges leave out any 4f levels.", "By our own rule, a cell is partly crystallised if its cations' strongest Bragg peak is over half a perfect crystal's. Glassy ones have 0.15 to 0.4 of it, and some lie between.", "The hybrid's gaps of these glasses can miss those of real films by about 2 eV either way. Silica's is 9.9 eV against a measured 8.9 (Afanas'ev and Stesmans, 2000), and MgO's barriers on GaN are 2.3 eV for holes and 0.1 for electrons, against a measured 1.2 and 2.8 (Supardan and colleagues, 2019)."], "percent_of_stacks_with_a_gap": 100.0, "channel_gap_ev": 3.137, "values": {"electron_barrier_ev": -0.292, "hole_barrier_ev": 2.562, "insulator_gap_ev": 5.407, "density_g_cm3": 7.525, "optical_permittivity": 3.897}, "standard_errors_of_sampling": {"electron_barrier_ev": 0.096, "hole_barrier_ev": 0.098, "insulator_gap_ev": 0.062, "density_g_cm3": 0.037, "optical_permittivity": 0.02}, "partly_crystallised_but_counted_with_the_rest": {"stacks": "1 of 10", "cells_of_the_glass": "2 of 6"}, "definitions": "The barrier for holes is the channel's valence edge less the insulator's, and that for electrons is the insulator's conduction edge less the channel's. By our own rule, the glass's valence edge passes over one filled level for every 20 anions, which in oxides usually puts it 0.2 to 0.7 eV under the highest, and with nitrogen can put it further. Its conduction edge passes over up to as many empty levels that are spread over fewer than ten atoms.", "run_times": ["r²SCAN and HSE06 on the channel's crystal in our DFT code (8 atoms): 8 s on 16 vCPUs (Intel Xeon).", "melt, quench and vibrations of the glass with PET-MAD, 6 runs (100 atoms): 1,042 to 1,573 s each on 4 vCPUs (AMD EPYC, Intel Xeon).", "r²SCAN relaxation of the glass in our DFT code, 6 runs (100 atoms): 205 to 774 s each on 16 vCPUs (Intel Xeon).", "levels of the glass in our DFT code, once with HSE06 and twice with dielectric-dependent PBE0, 6 runs (100 atoms): 378 to 716 s each on 16 vCPUs (Intel Xeon).", "melt and quench of the insulator on the channel with PET-MAD, 10 runs (275 atoms): 1,045 to 3,206 s each on 16 vCPUs (AMD EPYC, Intel Xeon).", "r²SCAN relaxation of the stack in our DFT code, 10 runs (371 atoms): 360 to 822 s each on 16 vCPUs (Intel Xeon)."]}